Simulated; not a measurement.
{"formula": "Y4MgGa12", "space_group": "Im-3m", "property": "electric field gradients and quadrupole couplings", "method": {"name": "r²SCAN", "program": "dft", "known_error": "In our tests on 74 crystals, 83 quadrupole couplings of various elements lay typically 10% from the measured ones, and within 25% four times in five, though small ones can be far off."}, "notes": ["The gradients are for atoms at rest. Vzz is the tensor's principal value of largest size. A coupling is the size of eQVzz/h, for the isotope's tabulated quadrupole moment Q (Stone, IAEA, INDC(NDS)-0833, 2021). A site's number counts its element's sites in the structure's order."], "caution": "Some of these results are doubtful; see the notes after them.", "values": {"sites": {"Y": {"Vzz_1e21_V_per_m2": 3.81, "asymmetry": 0.0}, "Mg": {"Vzz_1e21_V_per_m2": 0.0}, "Ga1": {"Vzz_1e21_V_per_m2": 4.11, "asymmetry": 0.0, "Vzz_axis": "along ⟨100⟩", "isotope": "69Ga", "quadrupole_coupling_size_MHz": 17.0, "highest_NQR_line_MHz": 8.51}, "Ga2": {"Vzz_1e21_V_per_m2": 2.92, "asymmetry": 0.0, "Vzz_axis": "along ⟨100⟩ (towards a neighbouring Mg)", "isotope": "69Ga", "quadrupole_coupling_size_MHz": 12.1, "highest_NQR_line_MHz": 6.05}}}, "structure": {"cell": {"a": 8.706}, "sites": [["Y", "8c", 0.25, 0.25, 0.25], ["Mg", "2a", 0, 0, 0], ["Ga", "12d", 0.25, 0, 0.5], ["Ga", "12e", 0.316, 0, 0]], "relaxed_in": "r²SCAN", "starting_structure": "a calculated one from the Alexandria database"}, "ground_state": {"method": "r²SCAN", "program": "dft", "energy_above_hull_meV_per_atom": 46, "magnetic_order": "none"}, "notes_on_the_results": {"notes": ["At Ga1, a coarser mesh of k-points changes the gradient by 5%.", "By Löwdin's projections, Ga1's p orbital along the axis of Vzz holds 0.60 electrons, and the two across it 0.74 each on average; Ga2's p orbital along the axis of Vzz holds 0.77 electrons, and the two across it 0.76 each on average. These counts move charge from anions to cations, so they compare only between sites with like neighbours, and to about 0.03 electron. In our tests an imbalance of under 0.2 electron followed the gradient poorly.", "At Y, a coarser mesh of k-points may change the gradient by up to a quarter, or by 0.04 × 10²¹ V/m² where it is small."]}, "run_times": {"this_property": ["r²SCAN single point with electric field gradients (17 atoms, 9×9×9 k-mesh): 10 s on 16 vCPUs (AMD EPYC).", "r²SCAN single point with electric field gradients (17 atoms, 7×7×7 k-mesh): 24 s on 4 vCPUs (AMD EPYC).", "r²SCAN single point (17 atoms, 7×7×7 k-mesh): 24 s on 4 vCPUs (AMD EPYC).", "Together these used 5.9 vCPU-minutes."]}}